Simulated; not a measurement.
{"formula": "Hf3Pt4Bi4", "space_group": "I-42m", "property": "electric field gradients and quadrupole couplings", "method": {"name": "r²SCAN", "program": "dft", "known_error": "In our tests on 74 crystals, 83 quadrupole couplings of various elements lay typically 10% from the measured ones, and within 25% four times in five, though small ones can be far off."}, "notes": ["The gradients are for atoms at rest. Vzz is the tensor's principal value of largest size. A coupling is the size of eQVzz/h, for the isotope's tabulated quadrupole moment Q (Stone, IAEA, INDC(NDS)-0833, 2021, and for Bi arXiv:2503.19488). A site's number counts its element's sites in the structure's order. The gradients are calculated with harder PAW data than usual, which can change the gradients at elements other than Bi by about a tenth.", "Spin–orbit coupling is left out, which can move the gradients at and beside Hf, Pt and Bi. In our tests it moved some heavy elements' by next to nothing, and Bi's in Bi₂Se₃ by over half.", "The remaining notes are on the crystal's structure and ground state.", "The ground state's two gaps alone don't show whether spin–orbit coupling has inverted the bands.", "Without spin–orbit coupling, the gap in r²SCAN of a compound of Pb, Bi or Po can be far wider than the real one, as it is in PbTe and Bi₂Te₃."], "structure": {"cell": {"a": 6.516, "c": 12.643}, "sites": [["Hf", "2a", 0, 0, 0], ["Hf", "4d", 0, 0.5, 0.25], ["Pt", "8i", 0.2277, 0.2277, 0.1327], ["Bi", "4c", 0, 0.5, 0], ["Bi", "4e", 0, 0, 0.2757]], "relaxed_in": "r²SCAN", "starting_structure": "a calculated one from the Open Quantum Materials Database"}, "values": {"sites": {"Hf1": {"Vzz_1e21_V_per_m2": -9.32, "asymmetry": 0.0, "isotope": "177Hf", "quadrupole_coupling_size_MHz": 760, "highest_NQR_line_MHz": 163}, "Hf2": {"Vzz_1e21_V_per_m2": 1.55, "asymmetry": 0.0, "isotope": "177Hf", "quadrupole_coupling_size_MHz": 126, "highest_NQR_line_MHz": 27.0}, "Pt": {"Vzz_1e21_V_per_m2": null}, "Bi1": {"Vzz_1e21_V_per_m2": 10.5, "asymmetry": 0.79, "Vzz_axis": "at right angles to c", "isotope": "209Bi", "quadrupole_coupling_size_MHz": 107, "highest_NQR_line_MHz": 16.9}, "Bi2": {"Vzz_1e21_V_per_m2": -31.1, "asymmetry": 0.2, "Vzz_axis": "at right angles to c", "isotope": "209Bi", "quadrupole_coupling_size_MHz": 318, "highest_NQR_line_MHz": 52.8}}}, "ground_state": {"method": "r²SCAN", "program": "dft", "energy_above_hull_meV_per_atom": 57, "magnetic_order": "none"}, "notes_on_the_results": {"notes": ["In 10²¹ V/m², Vzz comes out as −3.67 (asymmetry 0.66) at Pt. That isn't given as a value, since it's what is left of large parts that cancel, on which our codes have disagreed.", "By Löwdin's projections, Bi1's p orbital along the axis of Vzz holds 1.19 electrons, and the two across it 1.22 each on average; Bi2's p orbital along the axis of Vzz holds 1.25 electrons, and the two across it 1.11 each on average. These counts move charge from anions to cations, so they compare only between sites with like neighbours, and to about 0.03 electron. In our tests an imbalance of under 0.2 electron followed the gradient poorly."]}, "run_times": {"this_property": ["r²SCAN single point with electric field gradients (11 atoms, 147 k-points, 800 eV cutoff): 2.5 min on 4 vCPUs (Intel Xeon).", "r²SCAN single point (11 atoms, 147 k-points): 75 s on 4 vCPUs (Intel Xeon).", "Together these used 15 vCPU-minutes."]}}